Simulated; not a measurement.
{"formula": "Ca2CuIrO6", "space_group": "C2/m", "property": "magnetic ground state among collinear orders", "method": {"name": "r²SCAN", "program": "dft", "known_error": "On insulators without a U in our tests, it told rightly whether a magnet has a net moment or is an antiferromagnet in 124 of 135, missed measured ordered moments by 0.4 μB on average, and gave an order to 9 of 22 that really have none. Its competing phases and elements may have used any of our builds. Put on one zero, their energies agreed within 0.13 meV per atom in nine of ten, but about one magnetic run in fifty ended in another state."}, "notes": ["The moments are spins alone, and a site's is that within a sphere whose radius is about 0.4 of its atom's shortest bond. That holds only a third to three quarters of a 4d or 5d ion's spin.", "A label such as O1 counts that element's sites, in the structure's order.", "The values with spin–orbit coupling rest on a further run, with no atom moved and the spins started along c. All the others leave it out.", "The ground state's two gaps alone don't show whether spin–orbit coupling has inverted the bands.", "The magnetic orders were compared without spin–orbit coupling, which is strong on Ir, and can change which is lowest."], "caution": "Some of these results are doubtful; see the notes after them.", "structure": {"cell": {"a": 9.865, "b": 5.282, "c": 5.226, "beta": 119.54}, "sites": [["Ca", "4i", 0.244, 0, 0.716], ["Cu", "2a", 0, 0, 0], ["Ir", "2d", 0, 0.5, 0.5], ["O", "4i", 0.2901, 0, 0.1849], ["O", "8j", 0.0648, 0.247, 0.3127]], "relaxed_in": "r²SCAN", "starting_structure": "a calculated one from the Alexandria database"}, "values": {"magnetic_order": "antiferromagnetic", "kind_of_order_is_decided_in_this_method": true, "net_moment_μB_per_formula_unit": 0.0, "site_moments_μB": {"Cu": [0.56, -0.56], "Ir": [1.05, -1.05], "O1": [0.24, -0.24], "O2": [0.06, -0.06]}, "with_spin_orbit": {"sizes_of_spin_moments_μB": {"Cu": 0.55, "Ir": 0.99, "O": {"from": 0.06, "to": 0.23}}}, "without_it_on_the_same_k_points": {"sizes_of_spin_moments_μB": {"Cu": 0.56, "Ir": 1.05, "O": {"from": 0.06, "to": 0.25}}}, "list_of_orders": [{"order": "the ground state's order (spins opposed in all of the Cu–Ir pairs at 3.72 Å, none at 4.30 Å and none of the Cu–Cu pairs at 5.23 Å)", "energy_meV_per_magnetic_atom": -8.1}, {"order": "Cu opposed to Ir (spins opposed in all of the Cu–Ir pairs at 3.72 Å, all at 4.30 Å and none of the Cu–Cu pairs at 5.23 Å)", "energy_meV_per_magnetic_atom": 0}, {"order": "spins opposed in half of the Cu–Ir pairs at 3.72 Å, half at 4.30 Å and none of the Cu–Cu pairs at 5.23 Å", "energy_meV_per_magnetic_atom": 0.8}]}, "ground_state": {"method": "r²SCAN", "program": "dft", "energy_above_hull_meV_per_atom": 53}, "notes_on_the_results": {"notes": ["By their coarse meshes of k-points, the list's energies can be several meV off.", "Another structure of this formula, one from the Materials Project in space group P2_1/c, lies 25 meV per atom below the crystal.", "Spins are opposed in all of the Cu–Ir pairs at 3.72 Å and in none at 4.30 Å. The spins form alternating (010) layers, 2.6 Å apart. The pairs that O bridges at over 140° are Cu–O–Ir at 3.72 Å (147°), all opposed; and Cu–O–Ir at 4.30 Å (151°), all parallel.", "This is the lowest state found from ten collinear starts. The list's distances and energies, per Cu or Ir atom, are from rougher runs with fewer k-points, on the structure relaxed from parallel spins. With the full k-points, and relaxed only where that promised a gain, this state lies 8.0 meV per Cu or Ir atom below the state that parallel spins led to. Relaxing this order promised next to no gain, so its structure is the one to which the parallel start relaxed. Some spins of a parallel start turned over by themselves, so there is no relaxed parallel state to compare with. The list leaves out further states, from +4.7 up.", "Without a U, the gap in r²SCAN of a compound with moments on an open d shell can be several times too narrow."]}}